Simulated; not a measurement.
{"formula": "Hf3Cu4", "space_group": "I4/mmm", "property": "relaxed structure and formation energy", "method": {"name": "r²SCAN", "program": "dft", "known_error": "On alloys and other crystals with few anions or none in our tests, it missed measured formation enthalpies by 0.05 eV per atom and volumes by 1.5% on average. Its competing phases and elements may have used any of our builds. Put on one zero, their energies agreed within 0.13 meV per atom in nine of ten, but about one magnetic run in fifty ended in another state."}, "notes": ["A learned potential took the relaxation's first steps, and DFT finished it. No distortion of lower symmetry was looked for, except any that an order of spins or orbitals brings, so the crystal may be unstable against one.", "The values with spin–orbit coupling rest on a further run, with no atom moved and the spins started along c. All the others leave it out.", "The hull is built from a list of measured and predicted phases of these elements, in the same method. Most of those were relaxed by a learned potential and then loosely by DFT, which in a few left the potential's cell as it was.", "In our tests the cohesive energies of 22 transition metals missed by 0.4 eV per atom on average, and a compound carries its elements' errors in proportion.", "The states at the Fermi level are averaged over about 0.1 eV.", "A label such as Hf1 counts that element's sites, in the structure's order.", "The formation energy is relative to hcp Hf and fcc Cu.", "Our list of phases has no other structure of this formula, so none was compared."], "caution": "Some of these results are doubtful; see the notes after them.", "values": {"formation_energy_eV_per_atom": -0.15, "energy_above_hull_meV_per_atom": 38, "cohesive_energy_eV_per_atom": 5.1, "band_gap_eV": 0.0, "states_at_fermi_level_per_eV_per_atom": 0.37, "unenhanced_sommerfeld_coefficient_mJ_per_K2_per_mol_of_atoms": 0.88, "density_g_per_cm3": 11.77, "volume_Å3_per_atom": 15.91, "magnetic_order": "ferromagnetic", "kind_of_order_is_decided_in_this_method": false, "net_moment_μB_per_formula_unit": 0.29, "formation_energy_with_spin_orbit_eV_per_atom": -0.152, "band_gap_with_spin_orbit_eV": 0.0, "states_at_fermi_level_with_spin_orbit_per_eV_per_atom": 0.37, "dimensions_of_bonding": 3, "is_polar": false, "nearest_neighbours_Å": {"Cu–Cu": 2.61, "Hf–Cu": 2.7}, "neighbours": {"Hf1": "10 Cu (2 at 2.70 and 8 at 2.74 Å) and 4 Hf at 3.26 Å", "Hf2": "5 Cu (1 at 2.77 and 4 at 2.78 Å) and 8 Hf (4 at 3.03 and 4 at 3.26 Å)", "Cu1": "4 Cu at 2.61 Å and 5 Hf (1 at 2.70 and 4 at 2.78 Å)", "Cu2": "5 Cu (4 at 2.61 and 1 at 2.96 Å) and 5 Hf (4 at 2.74 and 1 at 2.77 Å)"}, "lowest_mixture_of_other_formulas": [{"formula": "Hf7Cu10", "space_group": "Cmce", "share_of_atoms": 0.934, "formation_energy_eV_per_atom": -0.19, "structure_is_from": "the Materials Project"}, {"formula": "Hf2Cu", "space_group": "I4/mmm", "share_of_atoms": 0.066, "formation_energy_eV_per_atom": -0.153, "structure_is_from": "the Materials Project"}], "energy_above_that_mixture_meV_per_atom": 38}, "structure": {"cell": {"a": 3.262, "c": 20.934}, "sites": [["Hf", "2a", 0, 0, 0], ["Hf", "4e", 0, 0, 0.2971], ["Cu", "4e", 0, 0, 0.129], ["Cu", "4e", 0, 0, 0.4293]], "relaxed_in": "r²SCAN", "before_relaxation": {"source": "a calculated one, made by putting other elements into a structure from the Materials Project or the Crystallography Open Database and relaxing it with the learned potential PET-OMat", "space_group": "I4/mmm", "cell": {"a": 3.291, "c": 20.855}, "sites": [["Hf", "2a", 0, 0, 0], ["Hf", "4e", 0, 0, 0.2966], ["Cu", "4e", 0, 0, 0.1302], ["Cu", "4e", 0, 0, 0.4295]]}}, "notes_on_the_results": {"notes": ["The relaxed crystal is itself among the listed phases, one built by analogy with a form of Ti₃Cu₄.", "The magnetic order is undecided, since a rougher run with opposed spins, which are slight within the atomic spheres, ended near or below parallel spins and wasn't followed up. DFT often gives a metal weak moments that the real one lacks, so this one's may not be real."]}, "run_times": {"relaxation_and_ground_state": ["r²SCAN single point, 8 runs: from 4 s (7 atoms, 288 k-points, light settings) to 97 s (7 atoms, 1,125 k-points, spin-polarised) on 4 vCPUs, summing to 3.2 min.", "r²SCAN single point, 2 runs (14 atoms, spin-polarised, light settings): 8 s (144 k-points) and 27 s (196 k-points) on 16 vCPUs.", "r²SCAN relaxation, 3 runs (7 atoms): from 14 s (324 k-points, spin-polarised, 6 steps) to 2.3 min (1,125 k-points, spin-polarised, 4 steps) on 4 vCPUs, summing to 3.0 min.", "r²SCAN single point with band energies (7 atoms, 1,125 k-points, bands at 198 k-points, spin-polarised): 2.1 min on 4 vCPUs (Intel Xeon Platinum 8375C).", "r²SCAN single point with density of states (7 atoms, 243 k-points, 1,944-point k-mesh for the density of states, spin-polarised): 24 s on 4 vCPUs (Intel Xeon 6975P-C).", "r²SCAN+SOC single point with density of states (7 atoms, 243 k-points, 1,944-point k-mesh for the density of states): 28 s on 16 vCPUs (Intel Xeon).", "Together these used 51 vCPU-minutes."]}}